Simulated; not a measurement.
{"formula": "BaPdF6", "space_group": "R-3m", "property": "dielectric response", "method": {"name": "r²SCAN perturbation theory, at 0 K", "program": "dft"}, "notes": ["The indices and the reflectance, at normal incidence, hold well below the gap and above the vibrations, and the polarisability is by Clausius and Mossotti's relation. A single permittivity is a mean over directions, and the single index and the reflectance follow from the mean electronic permittivity. The principal indices are listed lowest first, and the birefringence is their spread.", "Tensors have x along a and y in the plane of a and b, and a Born tensor is that of the atom at its site's listed position, with a row for each direction of the field.", "The listed frequencies are harmonic, at Γ and transverse, with each degenerate set given once, and a negative one is imaginary. Stability away from Γ wasn't calculated.", "The remaining notes are on the crystal's structure and ground state.", "In our tests on compounds of Rh, Ir, Pd, Pt or Au with oxygen or a halogen, the gap in r²SCAN was typically 30 to 50% narrower than HSE06's, which may itself be too wide."], "caution": "Some of these results are doubtful; see the notes after them.", "structure": {"cell": {"a": 7.476, "c": 7.179}, "sites": [["Ba", "3a", 0, 0, 0], ["Pd", "3b", 0, 0, 0.5], ["F", "18h", 0.1167, 0.8833, 0.664]], "relaxed_in": "r²SCAN", "starting_structure": "a calculated one from the Open Quantum Materials Database"}, "values": {"static_permittivity": null, "electronic_permittivity": 2.83, "ionic_permittivity": null, "refractive_index": 1.68, "principal_refractive_indices": [1.656, 1.656, 1.737], "birefringence": 0.081, "reflectance_below_the_gap": 0.065, "electronic_polarisability_Å3_per_formula_unit": 10.5, "static_permittivity_tensor": null, "electronic_permittivity_tensor": [[2.74, 0, 0], [0, 2.74, 0], [0, 0, 3.02]], "born_charges_e": [{"site": "Ba", "mean": 2.93, "tensor": [[2.86, 0, 0], [0, 2.86, 0], [0, 0, 3.06]]}, {"site": "Pd", "mean": 2.96, "tensor": [[2.75, 0, 0], [0, 2.75, 0], [0, 0, 3.38]]}, {"site": "F", "mean": -0.98, "tensor": [[-1.2, 0.45, -0.47], [0.45, -0.67, 0.27], [-0.52, 0.3, -1.07]]}], "infrared_active_frequencies_cm-1": [94, 124, 251, 270, 310, 573, 576], "permittivity_that_each_adds": null, "other_optical_frequencies_cm-1": [-50, 139, 242, 246, 250, 553, 578], "highest_polar_longitudinal_frequency_cm-1": 636}, "ground_state": {"method": "r²SCAN", "program": "dft", "energy_above_hull_meV_per_atom": 0, "magnetic_order": "none"}, "notes_on_the_results": {"notes": ["The static permittivity is too unsure to count as a result. A vibration at Γ is imaginary, at 50i cm⁻¹, so in r²SCAN the crystal would distort, unless zero-point motion or heat holds it. The ions' response holds only at a minimum. Moving the atoms along the vibration at 50i cm⁻¹ would lower the space group to R-3. As calculated, the static permittivity would be 7.90 in the plane of a and b and 7.30 along c, with a mean of 7.70.", "The lowest optical vibration's kinetic energy is 100% F, and the highest one's 100% F.", "The structure's symmetry forbids piezoelectricity."], "on_the_method": {"known_error": "In our tests against measurements, in r²SCAN, electronic permittivities under 5, in transition metals' compounds, were typically 10% off (4 crystals)."}}, "run_times": {"this_property": ["r²SCAN DFPT Γ-point phonons, permittivity and Born charges with their ground state (8 atoms, 175 k-points, further k-points of its own for the field's response): 20 s on 16 vCPUs (AMD EPYC)."]}}